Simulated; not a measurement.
{"series": "Core levels after a step on amorphous Al₂O₃ with 7.2 OH per nm²: MMe₃ binds at O–H and loses Me as CH₄", "what_changes": "the central atom M", "about": "These values are gathered from the members' own records, and the series may have further members that aren't given here. A pair of members is compared in the methods that have both. The methods disagree on it if two put it in opposite orders, each by more than any stated margin, and it's otherwise too close to tell if one is within that margin. Signs are counted likewise. A percentage is null where the mean size is within the margin. Agreement between methods doesn't show that they're right.", "quantities": [{"quantity": "C 1s binding energy from the clean face's vacuum level, in eV", "methods_and_checks": ["Plane-wave PAW DFT in VASP 6.6.1, as the difference of total energies with and without a core hole, corrected on a surface for the hole's periodic images. Each functional takes the same structure, which r²SCAN+rVV10 in our DFT code relaxed, mostly from a learned potential's proposal. Each element's binding energies are tied to one measured line, so the functionals' agreement on their size shows little, and it's their changes between members that test them. The runs have a frozen core, and on our test molecules r²SCAN's 2p shifts of Al, Si, P and S were on average 6 to 7% larger than all-electron PySCF's, by up to 0.6 eV, and some metals' were off by as large a share or more. A small shift whose initial- and final-state parts nearly cancel can be off by a larger one. A member with unlike atoms of an element gives the sort that its note names. Unless the quantity names an element, that atom can be of another element from one member to the next, as the one that binds comes first. Outside metals each face has its own zero, its vacuum level, so a change of binding energy between faces includes that of their potentials, and spectra wouldn't show it as it stands. Members can differ in their site and coverage, and their own records have the known errors."], "members": [{"member": "Al (monomer)", "note": "1s of C in C2H6Al, bonded to 3 H and Al; its sort is unchecked against measurements", "r²SCAN": 288.67, "HSE06": 288.7, "PBEsol": 288.68}, {"member": "In", "note": "1s of C in C2H6In, bonded to 3 H and In; the mean of 1 at 288.82 and 1 at 289.50 in r²SCAN; its sort is unchecked against measurements", "r²SCAN": 289.16, "HSE06": 289.22, "PBEsol": 289.2}], "agreement": {"margin": 0.1, "all methods": {"on_each_member's_sign": {"agree": 2, "disagree": 0}, "on_each_pair's_order": {"agree": 1, "disagree": 0}}, "HSE06 against r²SCAN": {"on_each_member's_sign": {"agree": 2, "disagree": 0}, "on_each_pair's_order": {"agree": 1, "disagree": 0}, "mean_difference": 0.045, "mean_absolute_difference_as_percent_of_the_mean_size": 0.0, "mean_absolute_difference_in_changes_between_members_as_percent_of_their_mean_size": 6.1}, "PBEsol against r²SCAN": {"on_each_member's_sign": {"agree": 2, "disagree": 0}, "on_each_pair's_order": {"agree": 1, "disagree": 0}, "mean_difference": 0.025, "mean_absolute_difference_as_percent_of_the_mean_size": 0.0, "mean_absolute_difference_in_changes_between_members_as_percent_of_their_mean_size": 6.1}}}, {"quantity": "shift from the substrate's own line, of a surface atom that the species has changed, in eV", "methods_and_checks": ["Plane-wave PAW DFT in VASP 6.6.1, as the difference of total energies with and without a core hole, corrected on a surface for the hole's periodic images. Each functional takes the same structure, which r²SCAN+rVV10 in our DFT code relaxed, mostly from a learned potential's proposal. Each element's binding energies are tied to one measured line, so the functionals' agreement on their size shows little, and it's their changes between members that test them. The runs have a frozen core, and on our test molecules r²SCAN's 2p shifts of Al, Si, P and S were on average 6 to 7% larger than all-electron PySCF's, by up to 0.6 eV, and some metals' were off by as large a share or more. A small shift whose initial- and final-state parts nearly cancel can be off by a larger one. A member with unlike atoms of an element gives the sort that its note names. Unless the quantity names an element, that atom can be of another element from one member to the next, as the one that binds comes first. Outside metals each face has its own zero, its vacuum level, so a change of binding energy between faces includes that of their potentials, and spectra wouldn't show it as it stands. Members can differ in their site and coverage, and their own records have the known errors."], "members": [{"member": "Al (monomer)", "note": "1s of surface O bonded to H and Al, and to Al of the species; its sort is unchecked against measurements", "r²SCAN": 2.13, "HSE06": 2.14, "PBEsol": 2.07}, {"member": "In", "note": "1s of surface O bonded to H and Al, and to In of the species; its sort is unchecked against measurements", "r²SCAN": 1.24, "HSE06": 1.25, "PBEsol": 1.21}], "agreement": {"margin": 0.1, "all methods": {"on_each_member's_sign": {"agree": 2, "disagree": 0}, "on_each_pair's_order": {"agree": 1, "disagree": 0}}, "HSE06 against r²SCAN": {"on_each_member's_sign": {"agree": 2, "disagree": 0}, "on_each_pair's_order": {"agree": 1, "disagree": 0}, "mean_difference": 0.01, "mean_absolute_difference_as_percent_of_the_mean_size": 0.6, "mean_absolute_difference_in_changes_between_members_as_percent_of_their_mean_size": 0.0}, "PBEsol against r²SCAN": {"on_each_member's_sign": {"agree": 2, "disagree": 0}, "on_each_pair's_order": {"agree": 1, "disagree": 0}, "mean_difference": -0.045, "mean_absolute_difference_as_percent_of_the_mean_size": 2.7, "mean_absolute_difference_in_changes_between_members_as_percent_of_their_mean_size": 3.4}}}]}